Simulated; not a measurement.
{"series": "Loss of I from M(NtBu)I3 as a radical, in the gas", "what_changes": "the central atom, M", "about": "These values are gathered from the members' own records, and the series may have further members that aren't given here. A pair of members is compared in the methods that have both. The methods disagree on it if two put it in opposite orders, each by more than any stated margin, and it's otherwise too close to tell if one is within that margin. Signs are counted likewise. A percentage is null where the mean size is within the margin. Agreement between methods doesn't show that they're right.", "quantities": [{"quantity": "the reaction's enthalpy at 298 K, in kJ/mol", "methods_and_checks": ["Single points, in Gaussian bases, on PBE0-D3(BJ) structures, with shared vibrational and spin–orbit terms. CCSD(T) is in a triple-zeta basis, with MP2's correction to quadruple zeta. A member may never have been made. The check that follows covers only the members that are marked as within it. On 30 measured transition metals' bond enthalpies (nearly all to F, Cl or methyl, and none of them to Zr or Hf), ωB97M-V is off by a mean of 18 kJ/mol (4.8%), and passes the marks that were set beforehand."], "members": [{"member": "V(NtBu)I3", "note": "It's within the check. ωB97M-V's reaction energy is 52 kJ/mol below CCSD(T)'s 254 (both electronic), so the main value is unsure. The DFT code warned of V(NtBu)I3 in CCSD(T) (failed full ci check), so that method's value is less sure. Its own record has more doubts.", "ωB97M-V": 169.9, "PBE0-D3(BJ)": 204.0, "r²SCAN-D4": 234.8, "ωB97M(2)": 275.2, "CCSD(T)": 221.8}, {"member": "Nb(NtBu)I3", "note": "ωB97M-V's reaction energy is 25 kJ/mol below CCSD(T)'s 342 (both electronic), so the main value is unsure.", "ωB97M-V": 283.4, "PBE0-D3(BJ)": 306.5, "r²SCAN-D4": 309.3, "ωB97M(2)": 314.6, "CCSD(T)": 308.8}, {"member": "Ta(NtBu)I3", "note": "It's within the check.", "ωB97M-V": 314.9, "PBE0-D3(BJ)": 334.2, "r²SCAN-D4": 331.5, "ωB97M(2)": 343.2, "CCSD(T)": 337.4}], "agreement": {"margin": 4.0, "all methods": {"on_each_member's_sign": {"agree": 3, "disagree": 0}, "on_each_pair's_order": {"agree": 3, "disagree": 0}}, "PBE0-D3(BJ) against ωB97M-V": {"on_each_member's_sign": {"agree": 3, "disagree": 0}, "on_each_pair's_order": {"agree": 3, "disagree": 0}, "mean_difference": 25.5, "mean_absolute_difference_as_percent_of_the_mean_size": 10.0, "mean_absolute_difference_in_changes_between_members_as_percent_of_their_mean_size": 10.2}, "r²SCAN-D4 against ωB97M-V": {"on_each_member's_sign": {"agree": 3, "disagree": 0}, "on_each_pair's_order": {"agree": 3, "disagree": 0}, "mean_difference": 35.8, "mean_absolute_difference_as_percent_of_the_mean_size": 14.0, "mean_absolute_difference_in_changes_between_members_as_percent_of_their_mean_size": 33.3}, "ωB97M(2) against ωB97M-V": {"on_each_member's_sign": {"agree": 3, "disagree": 0}, "on_each_pair's_order": {"agree": 3, "disagree": 0}, "mean_difference": 54.9, "mean_absolute_difference_as_percent_of_the_mean_size": 21.5, "mean_absolute_difference_in_changes_between_members_as_percent_of_their_mean_size": 53.1}, "CCSD(T) against ωB97M-V": {"on_each_member's_sign": {"agree": 3, "disagree": 0}, "on_each_pair's_order": {"agree": 3, "disagree": 0}, "mean_difference": 33.3, "mean_absolute_difference_as_percent_of_the_mean_size": 13.0, "mean_absolute_difference_in_changes_between_members_as_percent_of_their_mean_size": 20.3}}}, {"quantity": "the length of the bond that breaks, in Å", "methods_and_checks": ["Relaxed in PBE0-D3(BJ), in the DFT code. On 33 measured gas-phase bond lengths, PBE0-D3(BJ) is off by a mean of 0.009 Å (0.5%), and passes the marks that were set beforehand."], "members": [{"member": "V(NtBu)I3", "PBE0-D3(BJ)": 2.51}, {"member": "Nb(NtBu)I3", "PBE0-D3(BJ)": 2.65}, {"member": "Ta(NtBu)I3", "PBE0-D3(BJ)": 2.642}]}]}